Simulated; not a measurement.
{"formula": "AgFeO2", "space_group": "P6_3/mmc", "property": "phonon spectrum", "method": {"name": "harmonic phonons by finite displacements in r²SCAN+U", "program": "The DFT code for the forces and phonopy 4.13 for the interpolation, with our own scripts for the force constants and sums", "known_error": "In our tests of r²SCAN on magnetic insulators, mostly with a U, the highest optical frequency at Γ, without any longitudinal shift, was typically 1% from the measured one and at worst 35% (17 crystals), and the entropy, which lacks the spins' part, up to 22% too low (4)."}, "notes": ["The force constants are from frozen waves at 12 distinct wavevectors, on a superlattice that is at least 10 Å across.", "In its magnetic state the force constants repeat in a cell 2 times the primitive one, in which modes are counted.", "The LO–TO splitting is from Born charges and ε∞ found by perturbation theory with PBEsol+U, on the crystal as relaxed in PBEsol+U, with a U of 3.5 eV on Fe, so the longitudinal modes and the highest frequency are less sure than the rest.", "The modes are counted in a larger cell than the crystal's primitive one, and each wave holds several of the crystal's own. So Γ, the zone's boundary and a wave that doubles the cell are here the larger cell's, and no frequency counts as the crystal's value at one of those.", "The sums over the modes are given whether or not the crystal survives to each temperature, and leave out anharmonicity, thermal expansion and the spins' part.", "An instability between the calculated wavevectors could be missed, as could a weak one to a uniform strain.", "The Debye temperature is that of a Debye spectrum with the same mean frequency, and can lie far from the usual one, which rests on the sound waves.", "The dispersion's lines are in the reciprocal axes of the conventional cell, and run from Γ up to the wave that doubles the cell in which modes are counted, so each point also has the modes that are folded onto it. A point with * is interpolated, which is least sure for the lowest branches, and can make a real mode imaginary. At ζ = 0 the longitudinal modes have their shift for that direction. The moments make some equivalent directions unlike. Each line is only one of those, and its indices don't say which.", "Wavevectors q are in the reciprocal axes of the conventional cell.", "The remaining notes are on the crystal's structure and ground state.", "In our tests on oxides, the gap in r²SCAN with a U missed measured ones by 0.5 eV on average, and was about as often too wide as too narrow.", "r²SCAN+U can choose the wrong magnetic order, or give one to a crystal that really has none."], "caution": "The crystal's structure or ground state is in some doubt; see the notes after the results.", "values": {"has_imaginary_modes": false, "highest_frequency_cm-1": 665, "dispersion_in_the_larger_cell_cm-1": {"(ζ, 0, 0)": {"ζ = 0": [0, 0, 0, 32, 33, 58, 58, 75, 76, 83, 84, 104, 109, 123, 154, 160, 174, 176, 176, 181, 217, 293, 303, 327, 329, 333, 344, 347, 351, 351, 357, 362, 362, 382, 392, 424, 432, 440, 465, 473, 533, 544, 557, 576, 582, 608, 633, 665], "ζ = 1/4*": [63, 64, 68, 83, 85, 86, 89, 98, 102, 114, 133, 142, 149, 155, 158, 177, 196, 236, 240, 241, 243, 258, 314, 320, 322, 333, 355, 363, 377, 378, 382, 384, 389, 393, 396, 402, 470, 488, 496, 498, 517, 534, 536, 555, 555, 589, 598, 630], "ζ = 1/2": [76, 76, 77, 77, 105, 105, 110, 110, 123, 123, 155, 155, 157, 157, 174, 174, 179, 179, 181, 181, 329, 329, 343, 343, 350, 350, 360, 360, 390, 390, 401, 401, 416, 416, 422, 422, 447, 447, 470, 470, 541, 541, 557, 557, 571, 571, 584, 584]}, "(ζ, ζ, 0)": {"ζ = 0": [0, 0, 0, 32, 33, 58, 58, 75, 76, 83, 84, 104, 109, 123, 154, 160, 174, 176, 176, 181, 217, 293, 303, 319, 327, 333, 346, 347, 351, 351, 357, 362, 362, 382, 392, 424, 432, 440, 465, 478, 533, 544, 557, 576, 582, 608, 633, 665], "ζ = 1/3*": [69, 72, 75, 90, 91, 93, 96, 97, 98, 143, 145, 146, 148, 154, 160, 163, 195, 239, 260, 268, 295, 297, 300, 301, 337, 349, 362, 374, 376, 379, 386, 389, 394, 395, 395, 398, 489, 498, 504, 509, 512, 527, 530, 536, 566, 568, 590, 621], "ζ = 1/2": [76, 76, 77, 77, 105, 105, 110, 110, 123, 123, 155, 155, 157, 157, 174, 174, 179, 179, 181, 181, 329, 329, 343, 343, 350, 350, 360, 360, 390, 390, 401, 401, 416, 416, 422, 422, 447, 447, 470, 470, 541, 541, 557, 557, 571, 571, 584, 584]}, "(0, 0, ζ)": {"ζ = 0": [0, 0, 0, 32, 33, 58, 58, 75, 76, 83, 84, 104, 109, 123, 154, 160, 174, 176, 176, 181, 217, 293, 303, 315, 327, 333, 336, 347, 347, 351, 351, 357, 362, 362, 382, 392, 424, 432, 440, 466, 544, 557, 574, 582, 608, 614, 633, 665], "ζ = 1/4*": [9, 9, 27, 28, 53, 64, 64, 75, 76, 81, 81, 104, 107, 128, 147, 150, 165, 174, 175, 175, 242, 287, 304, 312, 328, 334, 335, 344, 348, 353, 353, 356, 360, 361, 383, 391, 424, 430, 446, 463, 546, 555, 576, 581, 611, 616, 641, 664], "ζ = 1/2": [18, 18, 18, 18, 73, 73, 74, 74, 76, 76, 104, 104, 105, 105, 137, 137, 171, 171, 175, 175, 269, 269, 308, 308, 330, 330, 339, 339, 351, 351, 357, 357, 358, 358, 387, 387, 427, 427, 456, 456, 550, 550, 579, 579, 615, 615, 656, 656]}}, "density_of_states": {"bin_width_cm-1": 40, "percent_of_modes": [0, 8, 12, 8, 7, 5, 3, 3, 11, 13, 4, 3, 5, 8, 6, 3, 1]}, "mean_frequency_cm-1": 306, "mean_frequency_by_element_cm-1": {"Ag": 119, "Fe": 239, "O": 433}, "debye_temperature_of_the_mean_frequency_K": 587, "widest_gap_cm-1": 0, "zero_point_energy_meV_per_atom": 56.9, "vibrational_free_energy_meV_per_atom": {"50 K": 57, "100 K": 54, "200 K": 42, "298 K": 23, "600 K": -76, "1000 K": -264}, "vibrational_entropy_J_per_K_mol_atoms": {"50 K": 2.2, "100 K": 6.8, "200 K": 15.8, "298 K": 23.2, "600 K": 38.7, "1000 K": 51.0}, "isochoric_heat_capacity_J_per_K_mol_atoms": {"50 K": 4.3, "100 K": 9.4, "200 K": 16.6, "298 K": 20.2, "600 K": 23.6, "1000 K": 24.4}, "isochoric_specific_heat_at_298_K_J_per_g_K": 0.413, "mean_on_site_force_constant_N_per_m": {"Ag": 135, "Fe": 226, "O": 190}, "rms_displacement_along_one_axis_at_298_K_Å": {"Ag": 0.095, "Fe": 0.073, "O": 0.077}, "rms_displacement_along_one_axis_at_0_K_Å": {"Ag": 0.041, "Fe": 0.04, "O": 0.053}, "rms_displacement_by_axis_at_298_K_Å": {"Ag": {"c": 0.069, "perpendicular to c": 0.105}, "Fe": {"c": 0.082, "perpendicular to c": 0.068}, "O": {"c": 0.073, "perpendicular to c": 0.079}}}, "structure": {"cell": {"a": 3.043, "c": 12.448}, "sites": [["Ag", "2c", "1/3", "2/3", 0.25], ["Fe", "2a", 0, 0, 0], ["O", "4f", "1/3", "2/3", 0.0823]], "relaxed_in": "r²SCAN+U (U = 2.5 eV on Fe)", "starting_structure": "a calculated one from the Materials Project"}, "ground_state": {"method": "r²SCAN+U", "program": "dft", "energy_above_hull_meV_per_atom": 0, "magnetic_order": "antiferromagnetic"}, "notes_on_the_results": {"notes": ["At Γ the optical modes are at 32, 33, 58, 58, 75, 76, 83, 84, 104, 109, 123, 154, 160, 174, 176, 176, 181, 217, 293, 303, 315, 327, 333, 336, 347, 347, 351, 351, 357, 362, 362, 382, 392, 424, 432, 440, 465, 533, 544, 557, 576, 582, 608, 633 and 665 cm⁻¹. That is without the field of a longitudinal wave, which raises no mode above the highest.", "On the zone's boundary, where a wave doubles the cell, the lowest mode at each point is 18 cm⁻¹ at q = (0, 0, 1/2), 63 cm⁻¹ at q = (1/4, 0, 0), 65 cm⁻¹ at q = (1/4, 0, 1/2), 76 cm⁻¹ at q = (1/2, 0, 0), 76 cm⁻¹ at q = (1/2, 0, 1/2), 83 cm⁻¹ at q = (1/4, 1/4, 0) and 83 cm⁻¹ at q = (1/4, 1/4, 1/2). The softest has 42% of its kinetic energy on Ag, 37% on Fe and 21% on O, and moves the atoms mostly perpendicular to c.", "The spectrum has no gap wider than 6 cm⁻¹.", "The forces are those of its calculated antiferromagnetic order at 0 K.", "The remaining notes are on the crystal's structure and ground state.", "In its magnetic order, a distortion strains the crystal by up to 0.2%, which is averaged out in the structure that is given."]}, "run_times": {"this_property": ["r²SCAN+U single point, 93 runs (spin-polarised): from 40 s (32 atoms, 64 k-points) to 18 min (128 atoms, 16 k-points) on 16 vCPUs, summing to 7.1 h.", "PBEsol+U single point (32 atoms, 24 k-points, spin-polarised): 43 s on 4 vCPUs (AMD EPYC).", "PBEsol+U single point (32 atoms, 108 k-points, spin-polarised): 21 s on 16 vCPUs (AMD EPYC).", "PBEsol+U relaxation (32 atoms, 24 k-points, spin-polarised, 5 steps): 18 s on 16 vCPUs (AMD EPYC).", "PBEsol+U single point with band energies, 2 runs (32 atoms, 108 k-points, spin-polarised): 30 s (bands at 18 k-points) and 40 s (bands at 58 k-points) on 16 vCPUs (AMD EPYC).", "PBEsol+U DFPT permittivity and Born charges with their ground state (32 atoms, 72 k-points, further k-points of its own for the field's response, spin-polarised): 3.5 min on 16 vCPUs (AMD EPYC).", "phonopy, phonon spectrum and thermal properties from given force constants (16 atoms): 4 s on 4 vCPUs (AMD EPYC).", "phonopy, phonon density of states from given force constants (16 atoms): 4 s on 4 vCPUs (Intel Xeon).", "phonopy, phonon dispersion from given force constants (16 atoms): 2 s on 4 vCPUs (AMD EPYC).", "Together these used 116 vCPU-hours."]}}